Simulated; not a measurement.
{"formula": "MgZn3Al3", "space_group": "P6_3/m", "property": "Bader charges", "method": {"name": "r²SCAN, with Bader's analysis of the density", "program": "our DFT code", "known_error": "In our tests on over 100 crystals, our DFT code's and VASP's mean charges of an element differed by 0.01 e in the median, and by about 0.3 e at most, in perchlorates, where our DFT code's match a calculation with all the electrons."}, "notes": ["A Bader charge is not an oxidation state: in a salt it's usually smaller, and in an alloy it also counts how the atoms share the space.", "Our own script averages the atoms' charges, and gives any maximum of the density on a bond between two like atoms of a non-metal or metalloid to those atoms.", "Electrons between the atoms, as in an electride, count as an atom's unless the density has a maximum there."], "structure": {"cell": {"a": 7.688, "c": 4.41}, "sites": [["Mg", "2c", "1/3", "2/3", 0.25], ["Zn", "6h", 0.4829, 0.0897, 0.25], ["Al", "6h", 0.2222, 0.2189, 0.25]], "relaxed_in": "r²SCAN", "starting_structure": "a calculated one from the Alexandria database"}, "values": {"mean_charges_e": {"Mg": 1.57, "Zn": -0.82, "Al": 0.3}, "mean_basin_volumes_Å3": {"Mg": 6.1, "Zn": 19.9, "Al": 15.7}}, "ground_state": {"method": "r²SCAN", "program": "our DFT code", "energy_above_hull_meV_per_atom": 108, "magnetic_order": "none"}, "run_times": {"this_property": ["Our DFT code, r²SCAN single point with Bader charges (14 atoms, 539 k-points): 10 s on 16 vCPUs (AMD EPYC)."]}}